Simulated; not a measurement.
{"formula": "Mg2Rh5AuB2", "space_group": "P4/mbm", "property": "Mössbauer parameters", "of": {"nucleus": "197Au"}, "method": {"name": "r²SCAN", "program": "dft", "known_error": "Those of linear gold(I) were 11 to 38% too small, and those of square-planar gold(III) up to 1.9 mm/s off, most of all where the measured one is near zero."}, "notes": ["Spin–orbit coupling is left out, which can move the gradients at and beside Au. In our tests it moved some heavy elements' by next to nothing, and Bi's in Bi₂Se₃ by over half.", "The line was fitted to shifts from −1.47 to +2.45 mm/s, so one outside that range may be further off."], "structure": {"cell": {"a": 9.566, "c": 2.93}, "sites": [["Mg", "4g", 0.1776, 0.6776, 0], ["Rh", "2c", 0, 0.5, 0.5], ["Rh", "8j", 0.0709, 0.2264, 0.5], ["Au", "2a", 0, 0, 0], ["B", "4g", 0.3759, 0.8759, 0]], "relaxed_in": "r²SCAN", "starting_structure": "a calculated one from the Alexandria database"}, "values": {"sites": {"Au": {"isomer_shift_mm_per_s": null, "quadrupole_splitting_mm_per_s": -0.62, "Vzz_1e21_V_per_m2": -5.86, "asymmetry": 0, "Vzz_axis": "along c (towards a neighbouring Au)"}}}, "ground_state": {"method": "r²SCAN", "program": "dft", "energy_above_hull_meV_per_atom": 0, "magnetic_order": "none"}, "notes_on_the_results": {"notes": ["The parameters are for atoms at rest. Velocities are for the γ ray of 77.3 keV. The splitting has the sign of eQVzz, for the ground level's tabulated quadrupole moment Q of +547 mb (Stone, IAEA, INDC(NDS)-0833, 2021).", "At Au the isomer shift comes out as +3.10 mm/s.", "By Löwdin's projections in the DFT code, Au's d orbitals hold 9.63 electrons, and dxy + dx²−y² − (dxz + dyz)/2 − dz² is +0.02, with z along the axis of Vzz. These counts move charge from anions to cations, so they compare only between sites with like neighbours, and to about 0.03 electron. A positive imbalance makes Vzz more positive, but uneven p orbitals, which aren't counted, often outweigh it.", "The isomer shift is against a source in Pt, from the density at the nucleus by a straight line that is fitted to the measured shifts of 12 sites. It misses those by nearly a fifth of their range, so the shift isn't given as a value."]}, "run_times": {"this_property": ["r²SCAN single point with electric field gradients (20 atoms, 700 k-points): 52 s on 4 vCPUs (Intel Xeon).", "r²SCAN single point with electric field gradients on a coarser k-mesh as a check (20 atoms, 324 k-points): 58 s on 4 vCPUs (Intel Xeon).", "r²SCAN single point (20 atoms, 324 k-points): 22 s on 16 vCPUs (AMD EPYC).", "Together these used 13 vCPU-minutes."]}}